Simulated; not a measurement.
{"material": "amorphous LaScO₃ on Si", "family": "amorphous insulators on silicon, germanium and other cubic channels", "design": {"channel": "Si", "host": "La", "guest": "Sc", "share": 0.5, "nitrogen": 0}, "what": "one periodic stack of amorphous LaScO₃ and Si(001), with two interfaces", "formula": "La22Sc22O82Si88", "method": "A stack is periodic, with two abrupt interfaces on Si(001), and has no native oxide, interlayer, hydrogen or fixed charge. The insulator has just enough extra anions to take the electrons of the faces' cut bonds. The insulator was melted and quenched between the faces by the learned potential PET-MAD, with every mass set to 25 u, under restraints that keep the channel whole, its back bonds free of anions, the anions apart and the film unpolarised. Then r²SCAN relaxed it for up to about eight steps at one k-point, with the channel's inner planes held, and lined up the two sides by the potentials at their atoms. The insulator's edges are medians over 6 cells of the glass alone, which PET-MAD quenched and r²SCAN relaxed. They are from PBE0 with 1/ε∞ of exact exchange, in one snapshot of PET-MAD's zero-point and 300 K vibrations. The channel's edges are HSE06's at r²SCAN's lattice, with the valence edge raised as spin–orbit coupling raises r²SCAN's. The code is our DFT code, but for the channel's lattice and spin–orbit shift and the glass's ε∞, which are VASP's.", "check_against_measurements": {"summary": "This method failed its check, against internal photoemission from one group on 12 channels and photoemission from seven groups on silicon. Between channels, a change in the insulator's conduction edge over the channel's valence edge was 0.68 eV off (root mean square), where 0.5 was allowed and predicting no change gives 0.70. A change of insulator was 0.69 eV off for electrons, against 0.64, and 0.87 for holes, against 0.92. Without silica, both were about twice as far off as predicting no change. Against internal photoemission, the conduction edges of insulators other than silica lay 0.5 eV too low on silicon, on average, and 0.5 eV too high on germanium. Barriers for holes were 0.7 eV too high on average, and Al₂O₃'s and HfO₂'s on silicon 0.9 to 2.3 eV too high. Nine of the alloy channels weren't compared, SiGe among them. The channel's gap, which the barrier for electrons subtracts, is unchecked, as are the density, the permittivity and the bonds.", "properties": {}}, "caveats": ["The potential feels no long-range field, and it sets where the ions near the interface end up, and so the interface's dipole. Melting eight pairs again in r²SCAN moved their mean barriers by up to 0.7 eV, and the standard errors leave that out.", "A stack has a gap if r²SCAN gives it over 0.3 eV at its one k-point. The others are averaged in, and the mean is unsound if they are the majority.", "By our own rule, a cell is partly crystallised if its cations' strongest Bragg peak is over half a perfect crystal's. Glassy ones have 0.15 to 0.4 of it, and some lie between.", "The hybrid's gaps of these glasses can miss those of real films by about 2 eV either way. Silica's is 9.9 eV against a measured 8.9 (Afanas'ev and Stesmans, 2000)."], "against_photoemission": "In this design's mean, the insulator's conduction edge over the channel's valence edge is 0.22 eV below one group's measured value, and the barrier for holes is within 0.1 eV of what follows from that group's gap of the insulator.", "this_stack": {"electron_barrier_ev": 1.684, "hole_barrier_ev": 2.658, "r2scan_gap_at_one_k_point_ev": 0.938}, "mean_of_all_stacks": {"electron_barrier_ev": 1.762, "hole_barrier_ev": 2.578, "percent_with_a_gap": 100.0}, "partly_crystallised": false, "strongest_bragg_peak_of_the_cations": 0.379, "mean_atom_of_the_channel_faces": {"bonds_to_insulator_anions": 2.062, "bonds_to_insulator_cations": 0.0, "bonds_along_the_face": 0.0, "share_with_under_four_bonds": 0.0}, "largest_force_left_ev_angstrom": 0.059, "quench_ps": 13.8, "structure_from_learned_potential": {"lattice_angstrom": [[10.88, 0.0, 0.0], [0.0, 10.88, 0.0], [0.0, 0.0, 31.475]], "sites_fractional": [["Si", 0.0235, 0.9903, 0.4257], ["Si", 0.2232, 0.2075, 0.4358], ["Si", 0.9875, 0.4711, 0.4297], ["Si", 0.2747, 0.7631, 0.4291], ["Si", 0.4844, 0.9664, 0.4335], ["Si", 0.777, 0.2639, 0.4292], ["Si", 0.5236, 0.51, 0.4309], ["Si", 0.7333, 0.706, 0.4567], ["Si", 0.1298, 0.36, 0.3899], ["Si", 0.3781, 0.1173, 0.3918], ["Si", 0.1381, 0.8658, 0.3828], ["Si", 0.3838, 0.6205, 0.3883], ["Si", 0.633, 0.3728, 0.3877], ["Si", 0.8787, 0.114, 0.3886], ["Si", 0.6359, 0.8575, 0.3946], ["Si", 0.8729, 0.6304, 0.3944], ["Si", 0.9991, 0.2457, 0.3454], ["Si", 0.2555, 0.0034, 0.344], ["Si", 0.9969, 0.745, 0.3459], ["Si", 0.2505, 0.4966, 0.3471], ["Si", 0.4992, 0.2482, 0.3472], ["Si", 0.744, 0.9929, 0.3475], ["Si", 0.5052, 0.7522, 0.3464], ["Si", 0.755, 0.5052, 0.3465], ["Si", 0.125, 0.125, 0.3024], ["Si", 0.375, 0.375, 0.3024], ["Si", 0.125, 0.625, 0.3024], ["Si", 0.375, 0.875, 0.3024], ["Si", 0.625, 0.125, 0.3024], ["Si", 0.875, 0.375, 0.3024], ["Si", 0.625, 0.625, 0.3024], ["Si", 0.875, 0.875, 0.3024], ["Si", 0.0, 0.0, 0.2592], ["Si", 0.25, 0.25, 0.2592], ["Si", 0.0, 0.5, 0.2592], ["Si", 0.25, 0.75, 0.2592], ["Si", 0.5, 0.0, 0.2592], ["Si", 0.75, 0.25, 0.2592], ["Si", 0.5, 0.5, 0.2592], ["Si", 0.75, 0.75, 0.2592], ["Si", 0.125, 0.375, 0.216], ["Si", 0.375, 0.125, 0.216], ["Si", 0.125, 0.875, 0.216], ["Si", 0.375, 0.625, 0.216], ["Si", 0.625, 0.375, 0.216], ["Si", 0.875, 0.125, 0.216], ["Si", 0.625, 0.875, 0.216], ["Si", 0.875, 0.625, 0.216], ["Si", 0.0, 0.25, 0.1728], ["Si", 0.25, 0.0, 0.1728], ["Si", 0.0, 0.75, 0.1728], ["Si", 0.25, 0.5, 0.1728], ["Si", 0.5, 0.25, 0.1728], ["Si", 0.75, 0.0, 0.1728], ["Si", 0.5, 0.75, 0.1728], ["Si", 0.75, 0.5, 0.1728], ["Si", 0.125, 0.125, 0.1296], ["Si", 0.375, 0.375, 0.1296], ["Si", 0.125, 0.625, 0.1296], ["Si", 0.375, 0.875, 0.1296], ["Si", 0.625, 0.125, 0.1296], ["Si", 0.875, 0.375, 0.1296], ["Si", 0.625, 0.625, 0.1296], ["Si", 0.875, 0.875, 0.1296], ["Si", 0.0003, 0.0055, 0.0847], ["Si", 0.2461, 0.2498, 0.0852], ["Si", 0.9997, 0.502, 0.0863], ["Si", 0.2506, 0.7486, 0.0847], ["Si", 0.4944, 0.0061, 0.0862], ["Si", 0.7454, 0.2539, 0.0858], ["Si", 0.4993, 0.5052, 0.0854], ["Si", 0.7429, 0.7521, 0.0854], ["Si", 0.123, 0.3789, 0.042], ["Si", 0.3716, 0.1272, 0.0403], ["Si", 0.1282, 0.8768, 0.0413], ["Si", 0.3783, 0.6283, 0.0394], ["Si", 0.6211, 0.3792, 0.0417], ["Si", 0.8741, 0.139, 0.0414], ["Si", 0.6111, 0.8803, 0.0423], ["Si", 0.8715, 0.6238, 0.0433], ["Si", 0.9754, 0.2857, 0.9967], ["Si", 0.263, 0.986, 0.9958], ["Si", 0.9687, 0.7781, 0.0032], ["Si", 0.2656, 0.4848, 0.9991], ["Si", 0.4771, 0.2753, 0.9982], ["Si", 0.7626, 0.988, 0.0044], ["Si", 0.4737, 0.7804, 0.9943], ["Si", 0.7635, 0.487, 0.9993], ["O", 0.0456, 0.5118, 0.4764], ["O", 0.4528, 0.4387, 0.4685], ["O", 0.8257, 0.7454, 0.6843], ["O", 0.4769, 0.0385, 0.7428], ["O", 0.7538, 0.9837, 0.741], ["La", 0.2621, 0.4759, 0.5046], ["O", 0.0454, 0.5982, 0.6525], ["O", 0.5309, 0.0232, 0.4783], ["O", 0.6492, 0.3642, 0.5423], ["O", 0.0121, 0.0155, 0.6847], ["O", 0.5316, 0.7485, 0.9482], ["La", 0.0417, 0.792, 0.6918], ["O", 0.1226, 0.0933, 0.4475], ["O", 0.3258, 0.2182, 0.8023], ["La", 0.4115, 0.6936, 0.6639], ["O", 0.5704, 0.2663, 0.7217], ["Sc", 0.6709, 0.2262, 0.6016], ["La", 0.2925, 0.3584, 0.6189], ["Sc", 0.5566, 0.4838, 0.5797], ["O", 0.7533, 0.9945, 0.9527], ["La", 0.8503, 0.404, 0.5278], ["O", 0.6104, 0.6515, 0.5626], ["O", 0.3096, 0.2862, 0.6977], ["O", 0.701, 0.5437, 0.9568], ["O", 0.6841, 0.4203, 0.6232], ["O", 0.7675, 0.458, 0.7048], ["O", 0.758, 0.8711, 0.5787], ["O", 0.0533, 0.2147, 0.7375], ["La", 0.3928, 0.8463, 0.8893], ["Sc", 0.9753, 0.35, 0.8955], ["O", 0.7809, 0.2615, 0.8859], ["O", 0.376, 0.8842, 0.8105], ["Sc", 0.0157, 0.7095, 0.4844], ["La", 0.1432, 0.9756, 0.5234], ["O", 0.6051, 0.8701, 0.8748], ["O", 0.9547, 0.0738, 0.5358], ["Sc", 0.8895, 0.5822, 0.8335], ["O", 0.2023, 0.5488, 0.9593], ["O", 0.8347, 0.6363, 0.4909], ["La", 0.6998, 0.9056, 0.6542], ["O", 0.3301, 0.917, 0.5508], ["O", 0.1853, 0.5135, 0.572], ["O", 0.6103, 0.077, 0.8177], ["Sc", 0.5899, 0.4078, 0.6769], ["Sc", 0.4754, 0.8526, 0.7503], ["O", 0.8672, 0.3855, 0.9824], ["O", 0.622, 0.1042, 0.5543], ["O", 0.4286, 0.3766, 0.8833], ["O", 0.2955, 0.0538, 0.6671], ["Sc", 0.7059, 0.6557, 0.7218], ["Sc", 0.7782, 0.3974, 0.7684], ["La", 0.9028, 0.4434, 0.6445], ["La", 0.5274, 0.8729, 0.5482], ["La", 0.2378, 0.6971, 0.7916], ["O", 0.289, 0.6682, 0.8727], ["Sc", 0.3126, 0.4918, 0.8555], ["O", 0.963, 0.7757, 0.9511], ["O", 0.8086, 0.2101, 0.7702], ["O", 0.4464, 0.4998, 0.6339], ["La", 0.1182, 0.2904, 0.8016], ["O", 0.035, 0.7655, 0.5415], ["O", 0.8622, 0.2883, 0.5865], ["La", 0.5105, 0.2397, 0.5057], ["O", 0.9235, 0.5286, 0.8954], ["O", 0.0926, 0.8858, 0.8761], ["O", 0.1544, 0.0423, 0.5903], ["La", 0.6313, 0.0855, 0.8995], ["O", 0.33, 0.7572, 0.7272], ["O", 0.8973, 0.569, 0.5778], ["O", 0.2307, 0.4678, 0.7948], ["La", 0.2964, 0.2355, 0.9137], ["La", 0.6355, 0.4109, 0.8987], ["La", 0.7784, 0.0178, 0.5084], ["O", 0.2054, 0.046, 0.953], ["O", 0.0259, 0.2437, 0.9499], ["Sc", 0.1528, 0.1671, 0.6882], ["O", 0.0681, 0.8073, 0.7626], ["Sc", 0.7061, 0.8957, 0.8209], ["O", 0.0205, 0.1864, 0.8659], ["O", 0.2662, 0.258, 0.482], ["O", 0.3612, 0.3702, 0.9822], ["Sc", 0.9986, 0.8563, 0.8215], ["O", 0.373, 0.8671, 0.4469], ["O", 0.6229, 0.4068, 0.8021], ["O", 0.4328, 0.5721, 0.8111], ["O", 0.4009, 0.3826, 0.554], ["O", 0.621, 0.6074, 0.4523], ["O", 0.4803, 0.874, 0.6211], ["Sc", 0.61, 0.5992, 0.81], ["O", 0.5276, 0.2269, 0.9521], ["Sc", 0.6476, 0.1219, 0.7561], ["O", 0.6154, 0.7717, 0.7829], ["Sc", 0.2909, 0.9403, 0.6153], ["O", 0.9777, 0.8986, 0.4645], ["La", 0.9941, 0.0215, 0.9182], ["O", 0.8158, 0.0131, 0.8663], ["O", 0.2033, 0.7071, 0.4705], ["Sc", 0.089, 0.6529, 0.594], ["Sc", 0.9236, 0.0741, 0.7406], ["O", 0.8672, 0.8849, 0.0125], ["O", 0.0519, 0.663, 0.8323], ["O", 0.0852, 0.2742, 0.6424], ["O", 0.2047, 0.7806, 0.6289], ["La", 0.9613, 0.1104, 0.6101], ["La", 0.4253, 0.3919, 0.7651], ["O", 0.5752, 0.7881, 0.6987], ["Sc", 0.785, 0.7068, 0.5537], ["O", 0.8372, 0.7778, 0.8397], ["La", 0.0962, 0.6574, 0.9071], ["O", 0.1647, 0.3888, 0.8801], ["O", 0.7016, 0.8121, 0.4928], ["O", 0.3638, 0.8803, 0.9779], ["O", 0.7257, 0.2157, 0.4745], ["O", 0.7525, 0.1093, 0.6412], ["O", 0.4088, 0.0683, 0.8792], ["O", 0.6854, 0.593, 0.867], ["O", 0.9168, 0.3951, 0.8176], ["O", 0.8808, 0.3689, 0.4451], ["La", 0.736, 0.7391, 0.918], ["O", 0.7814, 0.5866, 0.7778], ["Sc", 0.4176, 0.0669, 0.8134], ["Sc", 0.8608, 0.1629, 0.8334], ["Sc", 0.4361, 0.1577, 0.6879], ["O", 0.5041, 0.2456, 0.6359], ["O", 0.9671, 0.0317, 0.799], ["O", 0.5383, 0.5459, 0.7163]]}, "structure_after_r2scan": {"lattice_angstrom": [[10.88, 0.0, 0.0], [0.0, 10.88, 0.0], [0.0, 0.0, 31.475]], "sites_fractional": [["Si", 0.0241, 0.9944, 0.4256], ["Si", 0.2247, 0.2107, 0.4349], ["Si", 0.9894, 0.4726, 0.4299], ["Si", 0.276, 0.764, 0.429], ["Si", 0.4816, 0.9695, 0.4331], ["Si", 0.7765, 0.2673, 0.4292], ["Si", 0.5252, 0.5159, 0.4313], ["Si", 0.7347, 0.7147, 0.4537], ["Si", 0.1302, 0.3619, 0.3898], ["Si", 0.3775, 0.1188, 0.3913], ["Si", 0.1377, 0.8672, 0.383], ["Si", 0.3854, 0.6229, 0.3878], ["Si", 0.6316, 0.3749, 0.388], ["Si", 0.8773, 0.1156, 0.3889], ["Si", 0.634, 0.8592, 0.3954], ["Si", 0.8759, 0.6303, 0.3947], ["Si", 0.9992, 0.2464, 0.3454], ["Si", 0.2554, 0.0036, 0.3438], ["Si", 0.9973, 0.7457, 0.3458], ["Si", 0.2514, 0.4977, 0.347], ["Si", 0.4996, 0.2492, 0.3469], ["Si", 0.7437, 0.9925, 0.3477], ["Si", 0.5061, 0.754, 0.3459], ["Si", 0.7554, 0.5056, 0.3465], ["Si", 0.125, 0.125, 0.3024], ["Si", 0.375, 0.375, 0.3024], ["Si", 0.125, 0.625, 0.3024], ["Si", 0.375, 0.875, 0.3024], ["Si", 0.625, 0.125, 0.3024], ["Si", 0.875, 0.375, 0.3024], ["Si", 0.625, 0.625, 0.3024], ["Si", 0.875, 0.875, 0.3024], ["Si", 0.0, 0.0, 0.2592], ["Si", 0.25, 0.25, 0.2592], ["Si", 0.0, 0.5, 0.2592], ["Si", 0.25, 0.75, 0.2592], ["Si", 0.5, 0.0, 0.2592], ["Si", 0.75, 0.25, 0.2592], ["Si", 0.5, 0.5, 0.2592], ["Si", 0.75, 0.75, 0.2592], ["Si", 0.125, 0.375, 0.216], ["Si", 0.375, 0.125, 0.216], ["Si", 0.125, 0.875, 0.216], ["Si", 0.375, 0.625, 0.216], ["Si", 0.625, 0.375, 0.216], ["Si", 0.875, 0.125, 0.216], ["Si", 0.625, 0.875, 0.216], ["Si", 0.875, 0.625, 0.216], ["Si", 0.0, 0.25, 0.1728], ["Si", 0.25, 0.0, 0.1728], ["Si", 0.0, 0.75, 0.1728], ["Si", 0.25, 0.5, 0.1728], ["Si", 0.5, 0.25, 0.1728], ["Si", 0.75, 0.0, 0.1728], ["Si", 0.5, 0.75, 0.1728], ["Si", 0.75, 0.5, 0.1728], ["Si", 0.125, 0.125, 0.1296], ["Si", 0.375, 0.375, 0.1296], ["Si", 0.125, 0.625, 0.1296], ["Si", 0.375, 0.875, 0.1296], ["Si", 0.625, 0.125, 0.1296], ["Si", 0.875, 0.375, 0.1296], ["Si", 0.625, 0.625, 0.1296], ["Si", 0.875, 0.875, 0.1296], ["Si", 0.9994, 0.0058, 0.0851], ["Si", 0.2456, 0.2503, 0.0854], ["Si", 0.0005, 0.4998, 0.0866], ["Si", 0.25, 0.7502, 0.0853], ["Si", 0.4935, 0.0061, 0.087], ["Si", 0.7459, 0.254, 0.086], ["Si", 0.4979, 0.5062, 0.086], ["Si", 0.7446, 0.7506, 0.086], ["Si", 0.1209, 0.3761, 0.0417], ["Si", 0.3733, 0.1295, 0.0412], ["Si", 0.1298, 0.8811, 0.0421], ["Si", 0.3754, 0.6286, 0.0402], ["Si", 0.6213, 0.3816, 0.0428], ["Si", 0.8745, 0.1379, 0.0414], ["Si", 0.6086, 0.8765, 0.0445], ["Si", 0.8751, 0.6234, 0.0439], ["Si", 0.9737, 0.2836, 0.9954], ["Si", 0.2651, 0.9906, 0.9968], ["Si", 0.972, 0.781, 0.0047], ["Si", 0.262, 0.4858, 0.0], ["Si", 0.4764, 0.2795, 0.9994], ["Si", 0.7596, 0.9842, 0.0079], ["Si", 0.4717, 0.7797, 0.9959], ["Si", 0.7645, 0.4883, 0.0008], ["O", 0.0443, 0.5123, 0.4772], ["O", 0.4513, 0.4496, 0.4695], ["O", 0.8312, 0.7576, 0.6865], ["O", 0.4786, 0.0498, 0.7463], ["O", 0.7433, 0.0272, 0.718], ["La", 0.2594, 0.48, 0.5047], ["O", 0.0472, 0.6106, 0.6519], ["O", 0.5273, 0.0291, 0.4778], ["O", 0.6463, 0.3742, 0.5429], ["O", 0.0088, 0.0208, 0.6821], ["O", 0.527, 0.7466, 0.9496], ["La", 0.0493, 0.8012, 0.6909], ["O", 0.1236, 0.0974, 0.4471], ["O", 0.3343, 0.2307, 0.8077], ["La", 0.4148, 0.708, 0.6641], ["O", 0.5702, 0.2784, 0.7232], ["Sc", 0.6671, 0.2393, 0.5995], ["La", 0.2875, 0.3667, 0.6197], ["Sc", 0.5508, 0.494, 0.5798], ["O", 0.7436, 0.9877, 0.9566], ["La", 0.846, 0.4205, 0.526], ["O", 0.6037, 0.6628, 0.5632], ["O", 0.3071, 0.2915, 0.7022], ["O", 0.7031, 0.548, 0.9586], ["O", 0.6803, 0.434, 0.6233], ["O", 0.7687, 0.4681, 0.7053], ["O", 0.7563, 0.8824, 0.5757], ["O", 0.0658, 0.1788, 0.7463], ["La", 0.3955, 0.8531, 0.8905], ["Sc", 0.9711, 0.3495, 0.8913], ["O", 0.7787, 0.2673, 0.8843], ["O", 0.3851, 0.8921, 0.8123], ["Sc", 0.0175, 0.7156, 0.4841], ["La", 0.1433, 0.9871, 0.5233], ["O", 0.6067, 0.8777, 0.8786], ["O", 0.9551, 0.0824, 0.5365], ["Sc", 0.8865, 0.5857, 0.8357], ["O", 0.1988, 0.5484, 0.9597], ["O", 0.8372, 0.6452, 0.4901], ["La", 0.7034, 0.9204, 0.6524], ["O", 0.325, 0.9173, 0.5515], ["O", 0.1844, 0.5214, 0.5727], ["O", 0.6264, 0.0845, 0.8187], ["Sc", 0.5887, 0.4182, 0.6772], ["Sc", 0.4828, 0.8622, 0.7517], ["O", 0.8641, 0.3836, 0.984], ["O", 0.6117, 0.1153, 0.5536], ["O", 0.4288, 0.3898, 0.8856], ["O", 0.2956, 0.0613, 0.6696], ["Sc", 0.7099, 0.6678, 0.7225], ["Sc", 0.7803, 0.4065, 0.7686], ["La", 0.8998, 0.461, 0.643], ["La", 0.5239, 0.886, 0.5477], ["La", 0.2421, 0.7119, 0.7927], ["O", 0.2858, 0.6752, 0.8745], ["Sc", 0.3135, 0.5006, 0.856], ["O", 0.9702, 0.7852, 0.9524], ["O", 0.815, 0.2167, 0.7696], ["O", 0.4422, 0.5096, 0.6354], ["La", 0.1228, 0.3014, 0.8021], ["O", 0.0454, 0.777, 0.5404], ["O", 0.8687, 0.3108, 0.5854], ["La", 0.5088, 0.247, 0.5045], ["O", 0.9239, 0.5272, 0.8966], ["O", 0.0958, 0.8915, 0.8738], ["O", 0.1683, 0.0725, 0.5891], ["La", 0.6344, 0.0915, 0.9038], ["O", 0.3365, 0.766, 0.7289], ["O", 0.8961, 0.5874, 0.5772], ["O", 0.2333, 0.4813, 0.7946], ["La", 0.3005, 0.241, 0.9126], ["La", 0.6352, 0.4195, 0.8998], ["La", 0.7789, 0.0249, 0.5093], ["O", 0.2108, 0.0503, 0.9533], ["O", 0.0198, 0.2444, 0.9475], ["Sc", 0.1534, 0.1684, 0.6914], ["O", 0.0748, 0.8291, 0.7635], ["Sc", 0.7198, 0.903, 0.8262], ["O", 0.0143, 0.1829, 0.8591], ["O", 0.2685, 0.2606, 0.4813], ["O", 0.3595, 0.3723, 0.9837], ["Sc", 0.995, 0.8517, 0.8218], ["O", 0.3716, 0.8695, 0.4476], ["O", 0.6256, 0.4183, 0.8023], ["O", 0.4349, 0.5862, 0.8132], ["O", 0.3976, 0.3872, 0.5555], ["O", 0.6245, 0.6101, 0.453], ["O", 0.4779, 0.8891, 0.6218], ["Sc", 0.6123, 0.61, 0.8107], ["O", 0.5276, 0.2333, 0.9532], ["Sc", 0.6502, 0.1358, 0.7541], ["O", 0.6292, 0.7869, 0.7837], ["Sc", 0.2912, 0.9542, 0.6152], ["O", 0.9791, 0.9052, 0.4652], ["La", 0.9973, 0.0213, 0.9178], ["O", 0.82, 0.0187, 0.8747], ["O", 0.2054, 0.7031, 0.4697], ["Sc", 0.0895, 0.6643, 0.5929], ["Sc", 0.9155, 0.0667, 0.7387], ["O", 0.8623, 0.8773, 0.0149], ["O", 0.0489, 0.6667, 0.8309], ["O", 0.0824, 0.2874, 0.6486], ["O", 0.2031, 0.7959, 0.6299], ["La", 0.9669, 0.1313, 0.6095], ["La", 0.4266, 0.4046, 0.7658], ["O", 0.5796, 0.7981, 0.6995], ["Sc", 0.777, 0.7179, 0.551], ["O", 0.84, 0.7769, 0.8495], ["La", 0.0935, 0.6587, 0.9075], ["O", 0.1636, 0.39, 0.8782], ["O", 0.7028, 0.819, 0.4916], ["O", 0.3644, 0.8827, 0.9802], ["O", 0.7247, 0.2231, 0.4751], ["O", 0.7589, 0.1201, 0.6325], ["O", 0.4155, 0.0758, 0.8809], ["O", 0.6828, 0.5993, 0.8682], ["O", 0.9179, 0.4023, 0.8187], ["O", 0.8806, 0.3721, 0.4446], ["La", 0.7352, 0.7472, 0.9212], ["O", 0.7851, 0.5957, 0.779], ["Sc", 0.4283, 0.0768, 0.8147], ["Sc", 0.8456, 0.1599, 0.8332], ["Sc", 0.4349, 0.1667, 0.69], ["O", 0.5049, 0.2548, 0.6385], ["O", 0.8792, 0.9872, 0.7963], ["O", 0.5397, 0.5554, 0.7179]]}, "definitions": "The barrier for holes is the channel's valence edge less the insulator's, and that for electrons is the insulator's conduction edge less the channel's. By our own rule, the glass's valence edge passes over one filled level for every 20 anions, which in oxides usually puts it 0.2 to 0.7 eV under the highest, and with nitrogen can put it further. Its conduction edge passes over up to as many empty levels that are spread over fewer than ten atoms.", "run_times": ["r²SCAN and HSE06 on the channel's crystal in our DFT code (8 atoms): 26 s on 16 vCPUs (Intel Xeon).", "melt, quench and vibrations of the glass with PET-MAD, 6 runs (100 atoms): 2,043 to 2,118 s each on 4 vCPUs (AMD EPYC).", "r²SCAN relaxation of the glass in our DFT code, 6 runs (100 atoms): 109 to 695 s each on 16 vCPUs (AMD EPYC, Intel Xeon).", "levels of the glass in our DFT code, once with HSE06 and twice with dielectric-dependent PBE0, 6 runs (100 atoms): 292 to 590 s each on 16 vCPUs (AMD EPYC, Intel Xeon).", "melt and quench of the insulator on the channel with PET-MAD, 10 runs (214 atoms): 455 to 1,209 s each on 16 vCPUs (AMD EPYC, Intel Xeon).", "r²SCAN relaxation of the stack in our DFT code, 10 runs (214 atoms): 122 to 352 s each on 16 vCPUs (AMD EPYC, Intel Xeon)."]}